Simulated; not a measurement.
{"formula": "Rb3Au3As2", "space_group": "R-3m", "property": "spin–orbit splittings at the band edges", "method": {"name": "r²SCAN with spin–orbit coupling", "program": "dft", "known_error": "In our tests on 11 semiconductors with no atom heavier than tellurium, r²SCAN's split-off energies were typically 5% under the measured ones (in Carrier and Wei, arXiv:cond-mat/0403409), while its gaps are usually too narrow, and its spin splittings have had only one test against measurement (Sakano et al., arXiv:1205.3005)."}, "notes": ["The bands, and so the gap, were made self-consistent with spin–orbit coupling, with no atom moved.", "The crystal has an inversion, which with time reversal keeps every level twofold, so no band's spins are split.", "Coordinates of k are in the reciprocal axes of the conventional cell.", "The remaining notes are on the crystal's structure and ground state.", "The gap in r²SCAN+rVV10 is typically 20 to 30% too narrow, by our tests.", "With spin–orbit coupling a gap in r²SCAN+rVV10 is usually too narrow, so it needn't be nearer the real one than the gap without."], "structure": {"cell": {"a": 6.266, "c": 20.596}, "sites": [["Rb", "3a", 0, 0, 0], ["Rb", "6c", 0, 0, 0.4149], ["Au", "9d", 0.5, 0, 0.5], ["As", "6c", 0, 0, 0.2506]], "relaxed_in": "r²SCAN+rVV10", "starting_structure": "a calculated one, made by putting other elements into a structure from the Materials Project or the Crystallography Open Database and relaxing it with the learned potential PET-OMat"}, "values": {"r²SCAN_gap_without_the_coupling_eV": 1.42, "r²SCAN_gap_with_the_coupling_eV": 1.3, "valence_top_at": "zone-boundary point k = (0, 0, 1.5)", "conduction_bottom_at": "zone-boundary point k = (0, 0, 1.5)", "valence_spin_splitting_meV": 0, "valence_spin_splitting_coefficient_α_eV_Å": 0, "conduction_spin_splitting_meV": 0, "conduction_spin_splitting_coefficient_α_eV_Å": 0}, "ground_state": {"method": "r²SCAN+rVV10", "program": "dft", "energy_above_hull_meV_per_atom": 0, "magnetic_order": "none"}, "notes_on_the_results": {"notes": ["Without the coupling, neither edge is a threefold level that lies clear of the other bands, so no split-off energy is given."]}, "run_times": {"this_property": ["r²SCAN single point, 2 runs (8 atoms): 9 s (50 k-points) and 12 s (196 k-points) on 4 vCPUs (Intel Xeon).", "r²SCAN single point with band energies, 2 runs (8 atoms, 50 k-points): 9 s (bands at 24 k-points) and 15 s (bands at 49 k-points) on 4 vCPUs (Intel Xeon).", "r²SCAN+SOC single point with band energies (8 atoms, 50 k-points, with a search for the band edges over many further k-points): 7 s on 16 vCPUs (Intel Xeon).", "Together these used 4.9 vCPU-minutes."]}}